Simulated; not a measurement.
{"formula": "Al11O15N", "space_group": "P1", "property": "surface energy and band edges", "of": {"face": "(0 0 1)", "terminations": ["Al, with AlO4 at 0.94 Å beneath it as cut", "Al2O4, with Al at 1.03 Å and Al2O3N at 1.97 Å beneath it as cut"]}, "method": {"name": "r²SCAN on a slab", "program": "dft"}, "notes": ["The cut breaks 15.9 Al–O (1.81 to 1.94 Å) bonds per nm², for the two new faces together.", "The slab's two sides differ, so its energy and stress are their means, and any pair of numbers is in the order of the terminations.", "The slab is bare and stoichiometric. A learned potential (PET-OMat) chose its cut.", "The remaining notes are on the crystal's structure and ground state.", "The gap in r²SCAN is typically 20 to 30% too narrow, by our tests."], "caution": "Some of these results are doubtful; see the notes after them.", "structure": {"cell": {"a": 5.58, "b": 5.642, "c": 7.872, "alpha": 89.85, "beta": 88.84, "gamma": 89.77}, "sites": [["Al", "1a", 0, 0, 0], ["Al", "1a", 0.0009, 0.4875, 0.0002], ["Al", "1a", 0.0145, 0.2455, 0.6168], ["Al", "1a", 0.0311, 0.7396, 0.3555], ["Al", "1a", 0.2668, 0.2421, 0.2382], ["Al", "1a", 0.2721, 0.7498, 0.7372], ["Al", "1a", 0.5007, 0.745, 0.1191], ["Al", "1a", 0.5196, 0.236, 0.8568], ["Al", "1a", 0.5343, 0.002, 0.4844], ["Al", "1a", 0.5328, 0.4884, 0.4743], ["Al", "1a", 0.7596, 0.7499, 0.738], ["O", "1a", 0.0163, 0.9745, 0.7453], ["O", "1a", 0.0171, 0.5157, 0.7461], ["O", "1a", 0.035, 0.4869, 0.2278], ["O", "1a", 0.0365, 0.9951, 0.2283], ["O", "1a", 0.242, 0.7405, 0.978], ["O", "1a", 0.2484, 0.2436, 0.9927], ["O", "1a", 0.2812, 0.2465, 0.4818], ["O", "1a", 0.283, 0.7342, 0.4968], ["O", "1a", 0.497, 0.4889, 0.245], ["O", "1a", 0.4975, 0.9958, 0.2508], ["O", "1a", 0.5161, 0.5079, 0.7297], ["O", "1a", 0.7531, 0.2488, 0.4987], ["O", "1a", 0.7619, 0.7383, 0.4896], ["O", "1a", 0.7754, 0.7425, 0.9853], ["O", "1a", 0.7877, 0.2458, 0.972], ["N", "1a", 0.5149, 0.9737, 0.727]], "relaxed_in": "r²SCAN", "starting_structure": "a calculated one from the Materials Project", "slab": {"atoms": 81, "thickness_A": 23.6, "surface_cell": {"a": 5.58, "b": 5.64, "gamma": 89.8}}}, "values": {"mean_surface_energy_J_per_m2": null, "ionisation_energy_eV": null, "electron_affinity_eV": null}, "ground_state": {"method": "r²SCAN", "program": "dft", "energy_above_hull_meV_per_atom": 53, "magnetic_order": "none"}, "notes_on_the_results": {"notes": ["As cut, the slab has an electric field inside, from a polar cut or from charge that passes between its sides, and it wasn't relaxed. Another termination of this face needn't have one. Such a field tilts a slab's levels, and makes its energy depend on its thickness. So its figures are unreliable, and none is given as a value."], "on_the_method": {"known_error": "None applies, since it gives no value."}}, "run_times": {"this_property": ["The learned potential PET-OMat, first guess at the structure, which DFT may not use (27 atoms): 16 s on 4 vCPUs (AMD EPYC).", "The learned potential PET-OMat, screening and relaxations of candidate slabs, 6 runs (at most 128 atoms): from 1.8 min (1 face) to 9.5 min (16 faces) on 16 vCPUs (AMD EPYC), summing to 22 min.", "r²SCAN single point, 28 runs: from 10 s (27 atoms, 4×4×4 k-mesh) to 5.4 min (135 atoms, 60 k-points, cell with vacuum) on 16 vCPUs, summing to 44 min.", "r²SCAN single point (27 atoms, 900 k-points): 1.8 min on 16 vCPUs (AMD EPYC).", "r²SCAN single point (81 atoms, 16 k-points, cell with vacuum): 4 s on one H100 GPU.", "r²SCAN single point (27 atoms, 144 k-points): 31 s on 4 vCPUs (AMD EPYC 9R45).", "r²SCAN relaxation in a fixed cell, 4 runs (cell with vacuum): from 29 s (81 atoms, 6 k-points, 6 steps) to 2.7 min (135 atoms, 25 k-points, 3 steps) on 16 vCPUs (AMD EPYC), summing to 5.7 min.", "r²SCAN single point with band energies (135 atoms, 12 k-points, bands at 22 k-points, cell with vacuum): 2.0 min on 16 vCPUs (AMD EPYC).", "r²SCAN single point with band energies, 2 runs (27 atoms, bands at 1 k-point): 14 s (24 k-points) and 22 s (36 k-points) on 4 vCPUs (AMD EPYC).", "HSE06 single point with band energies (27 atoms, 24 k-points, bands at 1 k-point): 14 s on 16 vCPUs (AMD EPYC).", "HSE06 single point, 2 runs (81 atoms, cell with vacuum): 79 s (6 k-points) and 1.9 min (9 k-points) on 16 vCPUs (AMD EPYC).", "r²SCAN relaxation in a fixed cell (81 atoms, 9 k-points, cell with vacuum, 12 steps): 7 s on one H100 GPU.", "Together these used 21 vCPU-hours and 11 s of an H100.", "These runs were for 6 cuts of its faces together."]}}